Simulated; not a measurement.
{"formula": "La4InSbS9", "space_group": "P4_12_12", "property": "the gap and the moments in a hybrid functional", "method": {"name": "a hybrid functional, starting from the crystal as relaxed in r²SCAN", "program": "dft", "settings": {"hybrid": "r2SCANh"}, "run_in": "r²SCANh", "as_run": ["The DFT code calculated the crystal as relaxed in r²SCAN, with no atom moved, in r²SCANh, which has 10% exact exchange at every range, with the rest of exchange and correlation from r²SCAN."], "in_general": "Bands and any moments are made self-consistent in the hybrid from the ground state's magnetic order, with atoms held and without spin–orbit coupling. The less a crystal screens, the more exact exchange it needs. In our tests against 125 nonmagnetic solids' measured gaps, HSE06 was mostly nearer where PBE0 gave under 5 eV, which averaged 0.5 too wide. PBE0 was nearer above. Beyond 6.5 eV both fell short. The DFT code gives the levels and the moments, and our own scripts find the band edges among them."}, "notes": ["The DFT code calculated the crystal as relaxed in r²SCAN, with no atom moved, in r²SCANh, which has 10% exact exchange at every range, with the rest of exchange and correlation from r²SCAN."], "values": {"band_gap_by_r²SCANh_in_eV": 3.26}, "structure": {"cell": {"a": 10.36, "c": 28.413}, "sites": [["La", "8b", 0.0007, 0.2333, 0.1991], ["La", "8b", 0.0101, 0.351, 0.0517], ["La", "8b", 0.0566, 0.7279, 0.9072], ["La", "8b", 0.06, 0.2748, 0.9105], ["In", "8b", 0.0122, 0.7966, 0.0468], ["Sb", "8b", 0.0085, 0.1346, 0.6935], ["S", "4a", 0.1813, 0.1813, 0], ["S", "4a", 0.8095, 0.8095, 0], ["S", "8b", 0.0033, 0.6049, 0.0981], ["S", "8b", 0.0001, 0.4967, 0.717], ["S", "8b", 0.0049, 0.983, 0.103], ["S", "8b", 0.0108, 0.1727, 0.7877], ["S", "8b", 0.0194, 0.8134, 0.8001], ["S", "8b", 0.1744, 0.7017, 0.626], ["S", "8b", 0.1869, 0.2991, 0.1273], ["S", "8b", 0.1941, 0.7982, 0.5049]], "relaxed_in": "r²SCAN", "starting_structure": "a measured one from the Crystallography Open Database"}, "notes_on_the_results": {"notes": ["Band gap (r²SCANh): 3.26 eV, direct, at Γ. The conduction bands are as low at X, to within 0.01 eV. r²SCAN's own gap is 2.66 eV, from Γ to M, and its least direct gap is 2.68 eV."]}, "run_times": {"this_calculation": ["r²SCANh single point (120 atoms, 4 k-points): 3.7 min on 32 vCPUs (AMD EPYC)."]}}